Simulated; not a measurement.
{"formula": "Sr6SnO8", "space_group": "Fm-3m", "property": "point defect", "of": {"defect": "Mn on Sn's site"}, "method": {"name": "r²SCAN supercell at one k-point, searched from several starting structures in PBEsol, relaxed in VASP, given its energies by single points in our DFT code, corrected for its size, and set against HSE06's band edges", "program": "VASP 6.6.1 for the supercells' structures, with our DFT code for their energies, our DFT code for the band edges and the permittivity, and pydefect 0.10.1 for the correction", "known_error": "Twenty-nine levels of Ti to Cu, nearly all in tetrahedral semiconductors, were 0.2 eV from measured ones on average, but both in gaps of over 3.5 eV were 0.8 too high; formation energies were 0.5 eV off for Schottky and Frenkel pairs, nearly all in halides, and a like calculation of neutral oxygen vacancies was 0.8 eV off. All those tests but the oxygen vacancies' had VASP's energies for the supercells, and not our DFT code's. The cells weren't relaxed again in our DFT code, which would usually change the energies only slightly. A capture's relaxation and emission peak are more sensitive to that."}, "notes": ["The remaining notes are on the crystal's structure and ground state.", "The gap in r²SCAN is typically 20 to 30% too narrow, by our tests."], "caution": "Some of these results are doubtful; see the notes after them.", "structure": {"cell": {"a": 10.135}, "sites": [["Sr", "24d", 0, 0.25, 0.25], ["Sn", "4a", 0, 0, 0], ["O", "8c", 0.25, 0.25, 0.25], ["O", "24e", 0.2105, 0, 0]], "relaxed_in": "r²SCAN", "starting_structure": "a calculated one, made by putting other elements into a structure from the Materials Project or the Crystallography Open Database and relaxing it with the learned potential PET-OMat"}, "values": {"host_band_gap_eV": 3.97, "stable_charges": [2, 1, 0], "further_charges_may_be_stable": true, "transition_levels": [{"charges": "+2/+1", "above_valence_band_eV": 0.42, "below_conduction_band_eV": 3.55}, {"charges": "+1/0", "above_valence_band_eV": 0.8, "below_conduction_band_eV": 3.17}], "formation_energy_with_fermi_level_at_valence_band_top_eV": {"+3": 0.19, "+2": -0.13, "+1": 0.29, "0": 1.09}, "formation_energy_with_fermi_level_in_mid_gap_eV": 1.09, "growth_for_these_energies": {"favours_the_defect": "most", "chemical_potentials_from_elements_at_0_K_eV": {"Mn": -2.0, "Sn": -1.08}, "in_equilibrium_with": ["the phases into which the crystal would decompose, in its place", "solid Sr₂SnO₄ from the Materials Project", "solid Sr₂MnO₄ from the Materials Project"]}, "unpaired_electrons": {"+2": null, "+1": 2, "0": 3}, "capture_of_a_carrier": {"charge_before": 1, "captures": "electron", "zero_phonon_line_eV": 3.17, "relaxation_energy_eV": 0.73, "mean_phonon_energy_meV": 63, "huang_rhys_factor": null, "classical_barrier_to_nonradiative_capture_eV": null, "emission_peak_if_radiative_eV": 2.43, "emission_width_at_300_K_eV": 0.55}}, "ground_state": {"method": "r²SCAN", "program": "our DFT code", "energy_above_hull_meV_per_atom": 31, "magnetic_order": "none"}, "notes_on_the_results": {"notes": ["Charges from +3 to −1 were calculated, in a supercell of 60 atoms whose images lie 10.1 Å apart. There, at one mean-value k-point, away from Γ, VASP relaxed 25 defect structures with PBEsol, and then, with r²SCAN, the best at each charge that the defect held. A relaxation stops, often at its first step in the second functional, once it is predicted to gain under 4 meV more in the first or 8 meV in the second, and that gain is counted. One that runs out of steps may have up to 50 meV left. The size correction (after Kumagai and Oba) uses a static permittivity of 12.1.", "Aligned by the mean electrostatic potential, HSE06's valence-band top lies 0.79 eV below r²SCAN's, and its conduction-band bottom 0.28 eV above r²SCAN's, whose gap is 2.90 eV with the supercell's settings. These values leave out spin–orbit coupling, which hardly changes the ground state's gap. Unless it is said below, a deep level stays put while those edges move, so its depth changes by that edge's shift.", "The formation energies and levels are from single points in our DFT code with r²SCAN, at the same k-point, on the structures that VASP relaxed: the perfect cell's and the defect's at charges of +3, +2, +1, 0 and −1. The elements' energies are our DFT code's too, as the chemical potentials are. The structures, the spins, the orbitals that decide which states count and the relaxation that follows a capture are VASP's. So are r²SCAN's own gap and band edges above, and the energy by which the perfect crystal traps a carrier, which therefore compares only roughly with the energies here.", "At a charge of +2, with three unpaired electrons and 62% of the atoms' spin on one Mn, it has 6 O at 1.89 to 1.95 Å, where Sn had 6 O at 2.13 Å. At a charge of +1, with two unpaired electrons and 88% of the atoms' spin on one Mn, it has 6 O at 1.94 Å, where Sn had 6 O at 2.13 Å. At a charge of 0, with three unpaired electrons and 99% of the atoms' spin on one Mn, it has 6 O at 2.00 Å, where Sn had 6 O at 2.13 Å.", "These energies put the crystal 31 meV per atom above its competing phases of other formulas, so it is taken as level with them, which narrows the chemical potentials' range or fixes them.", "At a charge of +1 the defect can capture an electron from the conduction-band bottom, which frees 3.17 eV. The atoms then move, by 1.1 amu^½ Å in mass-weighted distance, and give 0.73 eV to phonons, so the emission peaks at 2.43 eV. Of that relaxation, 0.39 eV is the correction for the cell's size, mostly for the ions' polarisation beyond it. The motion and its forces are only those within the cell. By the forces that set off that motion, the phonons' mean energy is 63 meV. That makes the band 0.50 eV wide at half its height in the cold, and 0.55 eV at 300 K. The classical barrier to capture and the Huang–Rhys factor are too sensitive to the small forces that were left on the initial structure to be given. Any error in HSE06's gap passes into these energies. Stiff modes rule the phonons' mean energy, so a Huang–Rhys factor made from it would be a lower bound. This isn't the light of a transition within Mn's own d or f shells, which wasn't calculated. In our tests in GaN, this method's emission peaks were 0.15 to 0.9 eV too low.", "Where Mn has a partly filled d or f shell, its levels are less sure, since r²SCAN misplaces such a shell. The spin isn't settled, since with one unpaired electron the charge of +2 lies only about 0.05 eV higher than with three. At a charge of +3 a state with two unpaired electrons lay lowest in PBEsol, but had some of its charge in a band. So the one that was kept, with no unpaired electrons, may be an excited state, and that charge more stable than it seems.", "With the Fermi level at the valence-band top, the formation energy is 7.43 eV at a charge of −1. By these runs that charge is never stable, and in a larger cell the defect may not keep it.", "O₂ is taken as no richer than at 1000 K and 1 bar, and all else is at 0 K. With the Fermi level less than 0.06 eV above the valence-band top its energy is below zero, so it would form until it had pushed the Fermi level back.", "At a charge of +3, where it isn't stable, the last carriers may be the band's own, which only so small a cell holds near the defect. The level (+2/+1) lies inside r²SCAN's own valence band, and would leave the gap if it moved with that edge to HSE06's. By this method, the last hole at a charge of +2 is bound hardly more deeply, if at all, than one that traps itself in the perfect crystal, which gains 0.61 eV with its self-interaction avoided. So it may belong or pass to the host, and that charge may not be stable. Only the nearest neighbours are listed, so longer bonds may be left out. HSE06 often makes so wide a gap too narrow, by a few tenths of an eV or, in the widest, by over 2 eV, so levels may lie further from one edge or both than is given, and one just inside the true gap may be missed. The edges' error also passes into the formation energies of charged states, and of those with a shallow or localised carrier."]}, "run_times": {"this_property": ["Our DFT code, r²SCAN single point (15 atoms, 4×4×4 k-mesh): 11 s on 4 vCPUs (Intel Xeon 6975P-C).", "Our DFT code, HSE06 single point (15 atoms, 4×4×4 k-mesh): 19 s on 16 vCPUs (Intel Xeon 6975P-C).", "Our DFT code, r²SCAN single point with band energies (15 atoms, 4×4×4 k-mesh, bands at 4 k-points): 7 s on 4 vCPUs (Intel Xeon Platinum 8488C).", "Our DFT code, r²SCAN DFPT Γ-point phonons, permittivity and Born charges with their ground state (15 atoms, 4×4×4 k-mesh, further k-points of its own for the field's response): 35 s on 16 vCPUs (AMD EPYC).", "pydefect, finite-size charge corrections, 29 runs: 1 to 4 s each on 4 vCPUs, summing to 78 s.", "Our DFT code, r²SCAN single point, 6 runs (60 atoms, 1 k-point): from 23 s (charged cell) to 67 s (spin-polarised, charged cell) on 4 vCPUs (Intel Xeon), summing to 4.5 min.", "Its runs, timed or not, include those on the perfect crystal, and any on an element, but not those behind its hull of competing phases."]}}